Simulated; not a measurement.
{"formula": "BaRu4As12", "space_group": "Im-3", "property": "orbital make-up of the electronic states", "method": {"name": "r²SCAN, with Löwdin's projections of the states", "program": "our DFT code", "known_error": "In our tests on 61 crystals, our DFT code and VASP agreed within 0.05 eV on a centre and 1 point on a share nine times in ten, but another choice of orbitals often changes a share by 10 to 60% of itself, and typically moves a centre by 0.1 eV, or by 0.3 for an early metal's d and 0.7 for a metal's p."}, "notes": ["Our DFT code projects the states on free atoms' orbitals, made orthogonal by Löwdin's method, and our own script averages over energy, so counts and shares are approximate.", "A shell's centre is the mean energy of the middle 80% of its filled states, over all its element's atoms, and its marks are the means around their 10% and 90% points. Its count includes its share of the bonds, so a formally empty shell has one too.", "Energies are from the Fermi level, and states are counted down to −12 eV, or −17 for Ba 5p, As 4s and As 4p. A shell may have gaps between its marks, so its centre is a mean and needn't be a level. Weight in a distant band can pull a mark far out, and the centre too.", "Densities of states are of both spins, and are converged to about 5%, except beside narrow peaks and in dips. Those at the Fermi level are averaged over about 0.1 eV, so beside a steep edge they take in its tail.", "The rest of the states lies in shells that aren't named, such as most elements' outer s, or in no orbital, as between the atoms. Most metals' empty p shells aren't projected on, so their neighbours' counts and shares take in part of that weight.", "The empty d shell of Ba is projected on for the shares, and not for the counts.", "The d shell of Ba is wide enough to take in part of the neighbours' states, so its weight at the Fermi level can be too high.", "These states are calculated without spin–orbit coupling, which would split Ba 5p."], "values": {"filled_shells": {"Ba 5p": {"electrons_per_atom": 5.9, "centre_eV": -12.85, "lower_mark_eV": -13.6, "upper_mark_eV": -10.4}, "Ru 4d": {"electrons_per_atom": 7.5, "centre_eV": -1.82, "lower_mark_eV": -4.7, "upper_mark_eV": -0.3}, "As 4s": {"electrons_per_atom": 1.7, "centre_eV": -10.62, "lower_mark_eV": -13.3, "upper_mark_eV": -6.1}, "As 4p": {"electrons_per_atom": 3.3, "centre_eV": -3.09, "lower_mark_eV": -7.5, "upper_mark_eV": -0.6}}, "states_at_the_fermi_level_per_eV_per_atom": 0.25, "mean_states_per_eV_per_atom_in_ranges_from_the_fermi_level": {"−1.5 to 0 eV": 1.05, "−0.3 to 0 eV": 1.02, "0 to 0.3 eV": 0.3, "0 to 1.5 eV": 0.078}, "shares_at_the_fermi_level_percent": {"Ru 4d": 49, "As 4p": 45, "Ba 5d": 2, "As 4s": 1, "the rest": 3}, "states_at_the_fermi_level_per_eV_per_atom_of_its_element": {"Ba 5d": 0.071, "Ru 4d": 0.51, "As 4s": 0.003, "As 4p": 0.16}}, "structure": {"cell": {"a": 8.585}, "sites": [["Ba", "2a", 0, 0, 0], ["Ru", "8c", 0.25, 0.25, 0.25], ["As", "24g", 0, 0.1512, 0.3535]], "relaxed_in": "r²SCAN", "starting_structure": "a calculated one from the Materials Project"}, "ground_state": {"method": "r²SCAN", "program": "our DFT code", "energy_above_hull_meV_per_atom": 15, "magnetic_order": "none"}, "notes_on_the_results": {"notes": ["Within 1.5 eV of the Fermi level the density of states, per eV and atom and averaged over about 0.1 eV, is highest (1.34) at −0.85 eV. It stays above half of that from −2.23 to −0.08 eV, which reaches beyond those 1.5 eV. Within 1.5 eV of the Fermi level it is lowest (0.000) at the upper end of that range."]}, "run_times": {"this_property": ["Our DFT code, r²SCAN single point with density of states, 2 runs (17 atoms, 6×6×6 k-mesh, 11×11×11 k-mesh for the density of states): 22 to 55 s each on 16 vCPUs (Intel Xeon).", "Of these, the runs added for the analysis of the shells (methods run: r²SCAN) used 5.9 vCPU-minutes.", "Of these, the runs added for the analysis of the Fermi level (methods run: r²SCAN) used 15 vCPU-minutes.", "A calculation may also rest on runs that weren't added for it."]}}